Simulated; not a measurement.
{"formula": "Gd3CCl3", "space_group": "I4_132", "property": "magnetic moments under pressure", "method": {"name": "r²SCAN, from cells of slightly less and more volume with the shape and atoms relaxed, at 0 K", "program": "dft", "known_error": "In our tests of r²SCAN on three strongly magnetic metals, the net moment's fall with pressure was within 12% of the measured one in two of them, but three times too small in YFe₂, and in 29 crystals whose d ln m/d ln V was 1 or more, another meta-GGA found no magnetic order in half, and typically differed by a factor of two in the rest."}, "notes": ["The remaining notes are on the crystal's structure and ground state.", "Without a U, r²SCAN can turn an insulating oxide or halide with moments into a metal.", "r²SCAN can choose the wrong magnetic order in a metal."], "caution": "The crystal's structure or ground state is in some doubt; see the notes after the results.", "structure": {"cell": {"a": 10.79}, "sites": [["Gd", "24g", 0.125, 0.1073, 0.3573], ["C", "8a", 0.125, 0.125, 0.125], ["Cl", "24h", 0.125, 0.3823, 0.8677]], "relaxed_in": "r²SCAN", "starting_structure": "a measured one from the Crystallography Open Database"}, "values": {"log_moment_slope_with_log_volume": 0.09, "hydrostatic_bulk_modulus_GPa": 52.6}, "ground_state": {"method": "r²SCAN", "program": "dft", "energy_above_hull_meV_per_atom": 0, "magnetic_order": "ferrimagnetic"}, "notes_on_the_results": {"notes": ["With 2% less and more volume (steps of 0.02 in ln V), and the shape and atoms relaxed, in the same magnetic order, the pressure changes by +1.11 and −0.99 GPa, which is a bulk modulus of 52.6 GPa.", "The integral of the spin density's size, which is 3.19 μB per atom, changes by −0.19% when squeezed and by +0.19% when stretched, so d ln m/d ln V is 0.09. The net moment changes by −0.006 and +0.005 μB per formula unit.", "The remaining notes are on the crystal's structure and ground state.", "Learned potentials relaxed some other structures of this formula and put them higher, and DFT didn't calculate them, so one may still be lower.", "Its opposed Gd moments are equal, as in an antiferromagnet, and it counts as ferrimagnetic only because the cell that was calculated lacks the symmetry that relates their sites in the structure that is given.", "In its magnetic order, a distortion shifts atoms by up to 0.03 Å, which is averaged out in the structure that is given."]}, "run_times": {"this_property": ["r²SCAN relaxation in a fixed cell, 5 runs (28 atoms, 175 k-points, spin-polarised): from 98 s (1 step) to 5.6 min (6 steps) on 16 vCPUs (AMD EPYC), summing to 20 min."]}}